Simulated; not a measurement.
{"fragment": "Br", "formula": "Br", "face": "C49-TiSi₂(021)", "about": "Part of a network of reactions for the thermal atomic layer deposition of TiSi2 on itself. The slab was cut from the crystal at rev-vdW-DF2's lattice (a = 3.537, b = 13.585, c = 3.572 Å), and is 8.6 Å thick, with its lowest 56% of atoms held and Si outermost. In rev-vdW-DF2 it had the lowest surface energy, by only 0.1%, of 34 endings of 9 low-index faces that aren't polar, each in its smallest cell, at chemical potentials midway between those of the film's equilibria with its two neighbouring solids. In rev-vdW-DF2's tests of this slab with Cl, CO and an adatom, a finer k-mesh than the energies' moved an energy of adsorption by up to 0.010 eV (0.7%), a wider cell (where the site was the same) by 0.01 eV (0.8%), and more held layers by 0.04 eV (3.3%), where the percentages are of those energies' mean size. By rev-vdW-DF2's static energies this ending would take up more Si even at the film's Si-poor limit, so a lone fragment here binds to a face that would probably be partly covered. The solid TiSi2 of a cycle's reactions is the usual form, against which this one's static energy is -0.015 eV an atom in rev-vdW-DF2. The film is taken to be this form of the crystal, though it may grow in another, or be amorphous.", "method": "Plane-wave PAW DFT. rev-vdW-DF2 made the structures and vibrations, from starts that learned potentials proposed, and r²SCAN+rVV10, optB88-vdW and RPBE are single points on those structures. optB88-vdW is close kin to rev-vdW-DF2, so their agreement shows little, and RPBE has no dispersion, so it binds large fragments too weakly. A star marks what is adsorbed. Each fragment is alone in its cell on a clean face, where a film that grows is crowded and rough. Energies are electronic, with no zero-point energy unless they say so. The slab is Ti30Si60, with its lowest 50 atoms held, in a cell of 1.36 nm² by 22.5 Å, with a dipole correction. Its k-mesh is 2×2 shifted for structures and 3×3 for energies, which are extrapolated from a Gaussian smearing of 0.2 eV. Each energy had a search for lower electronic states. rev-vdW-DF2's also tested for a magnet, and the other methods have spin only where it found one. Free molecules and solids were relaxed in rev-vdW-DF2 too, in cells and meshes of their own, and each method has one cutoff for them and the slab. Atoms count as bonded within 1.22 times the sum of their covalent radii plus 0.1 Å, and hollows of different stacking aren't told apart. Wavenumbers are with the slab held still, so by the reduced mass the stretch of a bond to one of its atoms is too low, by up to about half where that atom is much the lighter.", "search": "The learned potential PET-MAD relaxed 32 starts, which were made by docking it at random sites. Another learned potential relaxed 48 more starts. DFT relaxed 2 of the proposed structures.", "known_errors": ["Against 9 binding energies of H, O and small molecules on Ru, Rh and Ir, derived from measurements, the mean absolute error was 0.33 eV (29% of the mean size) in rev-vdW-DF2, 0.49 (43%) in r²SCAN+rVV10, 0.33 (29%) in optB88-vdW and 0.29 (25%) in RPBE. In rev-vdW-DF2, all of them were too strong. RPBE's error is mostly that of NH₃ and two alkanes, which it binds too weakly or not at all. In rev-vdW-DF2, 7 differences between them of over 0.2 eV (0.61 on average) were 25% off, and 100% had the right sign. So rev-vdW-DF2 missed our pass mark (0.2 eV and 25%, with differences under 50% off and 85% right in sign). Trends between faces are barely tested. No measured case had a halogen, a precursor or a large ligand, or was on Mo or a compound.", "A random 75 early fragments were searched again, about three times as hard and from another seed. In rev-vdW-DF2 that found a state over 0.1 eV lower (3% of a mean formation energy) in 6 of them, by at most 0.8 eV. The larger ones among them had had about 50 to 65 starts on PET-MAD, where later ones have 112."], "adsorption_energy_eV": {"reaction": "Br(g) → Br*", "unpaired_electrons_in_the_gas": 1, "rev-vdW-DF2": -3.29, "r²SCAN+rVV10": -3.4, "optB88-vdW": -3.25, "RPBE": -2.72, "range": "0.68 eV, 21% of their mean size (0.15 eV without RPBE)", "signs": "agree"}, "formation_energy_eV": {"reaction": "HBr(g) → Br* + 0.5 H2(g)", "rev-vdW-DF2": -1.61, "r²SCAN+rVV10": -1.71, "optB88-vdW": -1.62, "RPBE": -1.13, "range": "0.58 eV, 38% of their mean size (0.10 eV without RPBE)", "signs": "agree"}, "desorption": {"about": "Whole, by detailed balance with an ideal gas, assuming that every collision sticks with no barrier, on 15 sites a nm². It may react sooner. The adsorbate's atoms vibrate harmonically on a rigid slab, with imaginary modes and those under 50 cm⁻¹ raised to that, which understates the entropy of what is loosely bound.", "°C": [200, 300, 400], "rev-vdW-DF2_zero_point_change_on_adsorbing_eV": 0.02, "free_energy_of_adsorption_at_10_Pa_eV": {"rev-vdW-DF2": [-2.29, -2.08, -1.87], "r²SCAN+rVV10": [-2.39, -2.19, -1.98], "optB88-vdW": [-2.24, -2.03, -1.83], "RPBE": [-1.72, -1.51, -1.3]}, "log10_rate_constant_per_s": {"rev-vdW-DF2": [-20.4, -14.4, -10.1], "r²SCAN+rVV10": [-21.6, -15.3, -10.9], "optB88-vdW": [-19.9, -14.0, -9.8], "RPBE": [-14.3, -9.4, -5.9], "range": [7.3, 5.9, 5.0], "range_without_RPBE": [1.7, 1.3, 1.1]}}, "in_rev-vdW-DF2": {"bonded": "Br to 1 Si and 1 Ti", "bonds_to_the_slab_Å": {"Br1–Si(s)": [2.34], "Br1–Ti(s)": [2.73]}, "bader_charge_e": -0.6, "work_function_eV": {"clean": 4.95, "with_it": 4.85}, "d_band_centre_of_the_bonded_atoms_when_clean_eV": 1.01, "largest_move_of_a_slab_atom_Å": 0.31, "wavenumbers_cm-1": "64 89 174", "poses_and_their_eV_above_it_on_the_structures_mesh": [["Br to 1 Si and 1 Ti", 0.0], ["Br to 1 Si and 2 Ti", 0.15]], "structure_Å": "Br1 0.00 0.00 1.38; Ti(s) 0.89 1.03 -0.98; Si(s) -0.93 -1.07 -0.48"}, "run_times": ["a search for a fragment's poses with the learned potential PET-MAD (91 atoms): 70 s on 16 vCPUs (Intel Xeon).", "relaxations with a learned potential, and not DFT (91 atoms): 4 s on one shared H100.", "rev-vdW-DF2 relaxation of a slab, 3 runs (90 to 91 atoms): 52 to 80 s each on 16 vCPUs (AMD EPYC, Intel Xeon).", "rev-vdW-DF2 single point on a slab, with a search for lower electronic states, 3 runs (90 to 91 atoms): 19 to 316 s each on 16 vCPUs (AMD EPYC).", "r²SCAN+rVV10 single point on a slab, with a search for lower electronic states, 2 runs (90 to 91 atoms): 239 to 344 s each on 16 vCPUs (Intel Xeon).", "optB88-vdW single point on a slab, with a search for lower electronic states, 2 runs (90 to 91 atoms): 46 to 138 s each on 16 vCPUs (AMD EPYC, Intel Xeon).", "RPBE single point on a slab, with a search for lower electronic states, 2 runs (90 to 91 atoms): 26 to 59 s each on 16 vCPUs (AMD EPYC, Intel Xeon).", "rev-vdW-DF2 force constants of an adsorbate by finite differences in the DFT code (91 atoms): 80 s on 16 vCPUs (AMD EPYC)."]}